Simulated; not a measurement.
{"formula": "Ba3Sr4(BO3)3F5", "space_group": "P6_3mc", "property": "second-order optical susceptibility", "method": {"name": "r²SCAN perturbation theory to third order, for the electrons at low frequency with the ions held", "program": "The DFT code, with our own scripts for the figures over directions", "known_error": "In our tests on 17 crystals with gaps over 1.5 eV in r²SCAN, a main entry was typically 15% from the one measured with infrared light and at worst 3 times it, in NaNO₂, and small entries were far rougher."}, "notes": ["The response has local fields but no excitons, and keeps r²SCAN's own gap, which is about 5.0 eV on its k-mesh, though a mesh can miss the band edges.", "d is half of χ⁽²⁾, in Voigt's notation with x along a and z along c. Symmetry, and Kleinman's at low frequency, gives the entries that aren't listed, and all change sign in the inverted crystal.", "A powder's d is Kurtz and Perry's root mean square over orientations, which ignores phase matching. The largest d is a size, without its sign.", "Miller's ratio is the powder's d over the cube of the mean linear susceptibility.", "The remaining notes are on the crystal's structure and ground state.", "The gap in r²SCAN is typically 20 to 30% too narrow, by our tests."], "caution": "Some of these results are doubtful; see the notes after them.", "structure": {"cell": {"a": 10.732, "c": 7.048}, "sites": [["Ba", "6c", 0.1409, 0.8591, 0], ["Sr", "2b", "1/3", "2/3", 0.2306], ["Sr", "6c", 0.4642, 0.5358, 0.6581], ["B", "6c", 0.1889, 0.8111, 0.4383], ["O", "6c", 0.1657, 0.8343, 0.6241], ["O", "12d", 0.0906, 0.402, 0.3444], ["F", "2a", 0, 0, 0.3993], ["F", "2b", "1/3", "2/3", 0.579], ["F", "6c", 0.4223, 0.5777, -0.0169]], "relaxed_in": "r²SCAN", "starting_structure": "a measured one from the Crystallography Open Database"}, "values": {"powder_d_pm_per_V": 0.27, "largest_d_with_pump_and_harmonic_polarised_alike_pm_per_V": 0.32, "light_polarised_for_that_d": "at θ = 57° from z, at any φ", "d_pm_per_V": {"d31": -0.29, "d33": 0.07}, "refractive_indices_for_light_polarised": {"across c": 1.677, "along c": 1.711}, "miller_ratio_pm_per_V": 0.043}, "ground_state": {"method": "r²SCAN", "program": "dft", "energy_above_hull_meV_per_atom": 0, "magnetic_order": "none"}, "notes_on_the_results": {"notes": ["A vibration at Γ is imaginary, at 93i cm⁻¹, so in r²SCAN the crystal would distort, unless zero-point motion or heat holds it. The values are for the structure as it stands.", "The remaining notes are on the crystal's structure and ground state.", "The crystal's relaxation moved far from the starting structure."]}, "run_times": {"this_property": ["r²SCAN DFPT Raman tensors and χ⁽²⁾ with their ground state (48 atoms, 12 k-points, further k-points of its own for the field's response): 4.4 min on 16 vCPUs (Intel Xeon)."]}}